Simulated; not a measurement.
{"formula": "Cd3ZnTe4", "space_group": "P-43m", "property": "phonon-limited carrier mobility", "of": {"carriers": "holes"}, "method": {"name": "Iterated Boltzmann equation with all phonons and electron–phonon matrix elements in PBEsol at the structure given, dipoles and quadrupoles included, on bands that our own script fitted to HSE06's, with spin–orbit coupling in the bands but not in the permittivities", "program": "ABINIT 10.8.3, and our DFT code for HSE06's bands", "known_error": "It leaves out defects, dopants and two-phonon scattering, and in our tests on ten mobilities it gave 0.7 to 3.2 times the measured value, and typically 1.7 times."}, "notes": ["The mobility is the ordered model's. Order can split the bands' edges, and scattering by disorder is left out, so the disordered alloy's may be several times lower.", "The remaining notes are on the crystal's structure and ground state.", "The gap in r²SCAN+rVV10 is typically 20 to 30% too narrow, by our tests.", "With spin–orbit coupling a gap in r²SCAN+rVV10 is usually too narrow, so it needn't be nearer the real one than the gap without."], "values": {"drift_mobility_300K_cm2_per_V_s": 110, "weighted_mobility_300K_cm2_per_V_s": 84, "diffusion_coefficient_300K_cm2_per_s": 2.8, "momentum_relaxation_time_300K_fs": 35, "acoustic_branches_share_of_resistance_to_nearest_5_percent": 10, "conductivity_mass_300K_in_electron_masses": 0.55, "density_of_states_mass_of_all_valleys_300K_in_electron_masses": 0.83, "effective_density_of_states_300K_1e19_per_cm3": 1.9, "modelled_seebeck_coefficient_at_1e18_per_cm3_300K_microvolt_per_K": 450, "modelled_highest_power_factor_300K_microwatt_per_cm_K2": 14, "electronic_permittivity": 7.2, "static_permittivity": 10.1, "highest_phonon_energy_meV": 23}, "structure": {"cell": {"a": 6.406}, "sites": [["Cd", "3c", 0, 0.5, 0.5], ["Zn", "1a", 0, 0, 0], ["Te", "4e", 0.2393, 0.2393, 0.2393]], "relaxed_in": "r²SCAN+rVV10", "starting_structure": "an ordered model of a disordered alloy, made by putting other elements into a structure from the Materials Project or the Crystallography Open Database and relaxing it with the learned potential PET-OMat"}, "ground_state": {"method": "r²SCAN+rVV10", "program": "our DFT code", "energy_above_hull_meV_per_atom": 8, "magnetic_order": "none"}, "repeats": [{"of": "full electron–phonon transport", "report": ["The mobility of holes wasn't repeated, since on this cell the second code, EPW, could outlast the time that a run is given here."]}], "notes_on_the_results": {"notes": ["The holes lie in one valley at Γ. The band nearest the gap holds 95% of the holes, and the next bands hold the rest.", "The permittivities are PBEsol's, with its gap widened by 0.96 eV, as much as HSE06 widens it between PBEsol's edges. 1/ε∞ − 1/ε₀, together with the polar phonons' energy, sets how strongly those of long wavelength scatter. At shorter wavelengths the scattering keeps more of PBEsol's own screening.", "The Seebeck coefficient and the power factor are from a model with these carriers alone, in which the conductivity is a power of the energy, fitted to the Boltzmann equation's solution. The power factor is the highest within the doping that the model covers, at about 4 × 10¹⁹ per cm³. The model leaves out scattering by dopants, screening by their carriers, and phonon drag. In our tests on 19 samples of seven crystals, within the doping that it covers, the model gave 0.3 to 1.4 times the measured Seebeck coefficients, and typically 0.8 times. It gave 1.2 to 6 times four measured power factors.", "With PBEsol's own bands (conductivity mass 0.63 mₑ) and electronic permittivity (8.8), the mobility would be about 1.2 times as high. With a third as many wavevectors for the carriers, the mobility changes by under 2%."]}, "run_times": {"this_property": ["ABINIT, PBEsol search for band valleys with its ground state (8 atoms, bands with spin–orbit coupling): 44 min on 32 vCPUs (Intel Xeon).", "ABINIT, PBEsol DFPT electron–phonon coupling with its ground state and iterative Boltzmann mobilities (8 atoms, 3×3×3 q-mesh, k-meshes up to 40×40×40 near the band edge, bands with spin–orbit coupling): 7.9 h on 60 vCPUs (Intel Xeon)."]}}